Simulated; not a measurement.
{"formula": "CsSi", "space_group": "P-43n", "property": "spin–orbit splittings at the band edges", "method": {"name": "r²SCAN with spin–orbit coupling", "program": "our DFT code", "known_error": "In our tests on 11 semiconductors with no atom heavier than tellurium, r²SCAN's split-off energies were typically 5% under the measured ones (in Carrier and Wei, arXiv:cond-mat/0403409), while its gaps are usually too narrow, and its spin splittings have had only one test against measurement (Sakano et al., arXiv:1205.3005)."}, "notes": ["The bands, and so the gap, were made self-consistent with spin–orbit coupling, with no atom moved.", "The remaining notes are on the crystal's structure and ground state.", "The gap in r²SCAN is typically 20 to 30% too narrow, by our tests."], "caution": "The crystal's structure or ground state is in some doubt; see the notes after the results.", "values": {"r²SCAN_gap_without_the_coupling_eV": 1.89, "r²SCAN_gap_with_the_coupling_eV": 1.89, "valence_top_at": "M", "conduction_bottom_at": "M", "valence_spin_splitting_meV": 0, "valence_spin_splitting_coefficient_α_eV_Å": "under 0.05", "conduction_spin_splitting_meV": 0, "conduction_spin_splitting_coefficient_α_eV_Å": "under 0.05"}, "structure": {"cell": {"a": 13.621}, "sites": [["Cs", "8e", 0.1666, 0.1666, 0.1666], ["Cs", "24i", 0.0661, 0.1416, 0.6628], ["Si", "8e", 0.4373, 0.4373, 0.4373], ["Si", "24i", 0.0587, 0.4329, 0.6882]], "relaxed_in": "r²SCAN", "starting_structure": "a measured one from the Crystallography Open Database"}, "ground_state": {"method": "r²SCAN", "program": "our DFT code", "energy_above_hull_meV_per_atom": 0, "magnetic_order": "none"}, "notes_on_the_results": {"notes": ["Without the coupling, neither edge is a threefold level that lies clear of the other bands, so no split-off energy is given.", "Spins at the valence edge: the band's two branches lie within 1 meV of each other. Near M they have no splitting that is linear in k, or one with a coefficient under 0.05 eV Å.", "Spins at the conduction edge: the band's two branches lie within 1 meV of each other. Near M they have no splitting that is linear in k, or one with a coefficient under 0.05 eV Å.", "The remaining notes are on the crystal's structure and ground state.", "Only estimates put some other structures of this formula higher, so one may still be lower. They rest on stored DFT results in VASP's r²SCAN, shifted by a fit to the scale of our DFT code's r²SCAN. Only the shift depends on structures that a learned potential relaxed."]}, "run_times": {"this_property": ["Our DFT code, r²SCAN+SOC single point with band energies (64 atoms, 4 k-points, with a search for the band edges over many further k-points): 12 min on 16 vCPUs (AMD EPYC)."]}}